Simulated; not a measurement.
{"title": "First ligand exchange, on hydroxylated α-Al₂O₃(0001), with 15.3 bridging OH per nm²: SiH₂Me₂ binds at O–H and loses H as H₂", "sort": "first ligand exchange", "process": "Steps of this sort occur in a precursor's half-cycle of atomic layer deposition. These molecules and this surface are one of many combinations that were calculated for comparison, and need not be a working process.", "equation": "O–H* + SiH₂Me₂ → O–SiHMe₂* + H₂", "notation": "A star marks what is bound to the surface. Me is methyl.", "surface": "hydroxylated α-Al₂O₃(0001), with 15.3 bridging OH per nm²", "molecules": ["SiH₂Me₂, dimethylsilane", "H₂, hydrogen"], "series": [{"series": "on several surfaces: SiH₂Me₂ binds at X–H and loses H as H₂", "what_changes": "the surface", "here": "hydroxylated α-Al₂O₃(0001), with 15.3 bridging OH per nm²"}, {"series": "on hydroxylated α-Al₂O₃(0001), with 15.3 bridging OH per nm²: SiMe₂L₂ binds at O–H and loses L as HL", "what_changes": "the ligand L", "here": "H"}, {"series": "on hydroxylated α-Al₂O₃(0001), with 15.3 bridging OH per nm²: a precursor of Si binds at O–H and loses H as H₂", "what_changes": "the rest of the precursor", "here": "SiH₂Me₂"}], "method": {"slab": "The slab was cut from the bulk crystal, with 4 Al–O₃–Al layers, of which the lowest is held. Each outer Al was replaced by three H. Its back is bare and relaxed. The cell has r²SCAN+rVV10's own lattice constants. For this record DFT relaxed all but the 35 held atoms of the slab's 154 (Al₄₉H₂₁O₈₄), in a periodic cell of 12.58 by 12.58 Å at 120° (1.37 nm²) that is 25 Å high. Any DFT that went into making the slab beforehand, as for its lattice constants, was done in our DFT code, another plane-wave PAW code.", "dft": "Plane-wave PAW DFT in VASP 6.6.1, with a cutoff of 500 eV, the Γ point alone, Gaussian smearing of 0.01 eV and a dipole correction. Each gas is one molecule in a box, at the same cutoff. The PAW datasets are VASP's Al, C_GW_new, H_GW, O_GW_new and Si, whose projectors are applied in real space on slabs. Structures were converged on r²SCAN+rVV10's own forces, to 0.03 eV/Å unless a doubt says otherwise, by our optimiser, in which a learned potential only chooses the next point. Each energy is then a single point from a fresh start, with its total moment held at a whole number. Where a closed shell on a slab had orbitals that polarise easily, or a narrow gap, a start with opposed moments was tried too, and a triplet if that won, if the gap was narrow or, in r²SCAN+rVV10, if one atom had filled and empty levels close together. A molecule with a small gap was tried at other total moments. Other methods began from r²SCAN+rVV10's moments, and on a slab kept an open shell's total. The lowest state is given, and that search can miss a lower one. The values in HSE06-D3(BJ), rev-vdW-DF2 and RPBE are such single points on r²SCAN+rVV10's structures, and not those methods' own minima or saddles. RPBE has no dispersion term, so can put a state that dispersion binds, as it does a large adsorbed molecule, far too high. Short launches in RPBE start each run, seed its spins, and print the charges of r²SCAN+rVV10's orbitals, which they then hold still. Their energies and forces, of which VASP can warn, aren't used.", "search": "Paths were searched with the potential PET-MAD (PET-MAD-S 1.6, learned from r²SCAN without spin), with D3(BJ) added. From 18 choices of reacting atoms it relaxed 216 poses with the bonds half made, tried to climb from 34 of them to saddles, and drove the bonds from 20 other starts, and found 49 paths, repeats included. The choices were of these sorts: at an OH bonded to two Al, with that group's own hydrogen; at an OH bonded to two Al, with the proton of a neighbour, an OH bonded to two Al. A second learned potential made 189 further searches for saddles and relaxed 200 poses of the adsorbed gas. 8 of the lowest paths were then tried in DFT. The record gives one that runs downhill from the gas if there is one, and otherwise the lowest, preferring those without side reactions. Each saddle has a negative curvature in DFT, and was followed down on both sides. A lower path, or another reaction altogether, may exist. Any barrier between the gas and the path's start wasn't searched for in DFT.", "zero_point_terms": "They are harmonic, from the vibrations of 19 atoms at and around the reacting bonds, with all the others held. Each is for r²SCAN+rVV10's own states, and needn't suit a method whose value is between others. DFT's are from central differences of 0.03 Å, which soften the turning of an X–H, so that a free H₂'s or HF's reads up to about 200i cm⁻¹. "}, "known_errors": ["This sort of step missed our check against measurements. Against 4 measured apparent activation energies, of silanes with silica's OH and of water with Al–CH₃, with zero-point terms added, r²SCAN+rVV10 was off by 0.27 eV on average (31% of their mean size), and too low in 2. On the same structures the error was 0.26 eV (30%) in HSE06-D3(BJ), 0.28 eV (33%) in rev-vdW-DF2, 0.48 eV (56%) in RPBE. Of 5 differences over 0.3 eV between those cases, r²SCAN+rVV10 had the right sign in 3, and was off by 0.45 eV (55%) on average. One reference was measured in supercritical CO₂, and one is our slope through two measured rates. No barrier of a metal precursor, or on a nitride, was checked. As a rough test of energies, one molecule's ligand exchanges in r²SCAN+rVV10 released this share of a whole cycle's measured heat, which includes the film's condensation: 72% for Al₂O₃. These checks, and any counts of repeated searches, are from calculations in our DFT code, another code. On our DFT code's structures for 81 cases, VASP's barriers and energies differed from that code's by a mean 0.016 eV in r²SCAN+rVV10 (1.4% of their mean size), by 0.009 eV or less in HSE06-D3(BJ) and RPBE (under 1%), and by 0.031 eV in rev-vdW-DF2 (3%). In the 38 quickest of 64 cases that were repeated whole, r²SCAN+rVV10's values differed by a median 0.013 eV (1%). But three of those searches ended with another path or site, and had values up to fourfold, or 1.5 eV, apart.", "In 97 random steps of this kind, searched with one potential, a second search with twice the tries found a path more than 0.1 eV lower, or one with no barrier, in 16, where barriers averaged 0.9 eV. Three slower ones hadn't ended, and neither search can find a mechanism that wasn't among its routes.", "In our DFT code, a finer k-mesh moved barriers and reaction energies by under 0.01 eV on average (under 1%), and by 0.17 eV at most.", "Energies are electronic ones, extrapolated to no smearing, with no zero-point, thermal or entropy terms and no spin–orbit coupling. They hold for this slab and coverage, and the slab's size wasn't varied for this case."], "doubts": ["Some of these results are doubtful; see the notes after them."], "reacting_bonds": {"site_and_mechanism": "at an OH bonded to two Al, with the proton of a neighbour, an OH bonded to two Al", "bonds_to_form": ["H144–H156", "Si155–O128"], "bonds_to_break": ["O124–H144", "Si155–H156"], "pairs_that_the_search_drew_together": ["H151–O124"], "bonds_free_to_break_or_stay": ["O128–H151"]}, "outcome": "Two saddles were found on the path.", "values": [{"quantity": "barrier", "definition": "The energy of saddle 2 less that of the adsorbed complex. It's the path's largest rise from a minimum to a later saddle. The path itself starts 0.89 eV above the latter, and no barrier between those two was calculated.", "eV": {"r²SCAN+rVV10": 1.36, "HSE06-D3(BJ)": 1.36, "rev-vdW-DF2": 1.33, "RPBE": 1.84}, "agreement": "The slab's 3 methods with dispersion span 0.03 eV, or 2% of r²SCAN+rVV10's value.", "zero_point_term_to_add_eV": {"r²SCAN+rVV10": -0.03}}, {"quantity": "saddle's energy from the gas", "definition": "The energy of saddle 2 less that of the reactants apart. It's negative where the saddle lies below the gas's level.", "eV": {"r²SCAN+rVV10": 0.94, "HSE06-D3(BJ)": 0.85, "rev-vdW-DF2": 0.93, "RPBE": 2.03}, "agreement": "The slab's 3 methods with dispersion agree on the sign, and span 0.09 eV, or 10% of r²SCAN+rVV10's value. RPBE, without dispersion, has the same sign as r²SCAN+rVV10.", "zero_point_term_to_add_eV": {"r²SCAN+rVV10": 0.0}}, {"quantity": "reverse barrier", "definition": "The energy of saddle 2 less that of the path's end. It's the largest such rise on the way back from the path's end.", "eV": {"r²SCAN+rVV10": 1.9, "HSE06-D3(BJ)": 1.85, "rev-vdW-DF2": 1.83, "RPBE": 1.92}, "agreement": "The slab's 3 methods with dispersion span 0.07 eV, or 4% of r²SCAN+rVV10's value.", "zero_point_term_to_add_eV": {"r²SCAN+rVV10": 0.11}}, {"quantity": "largest rise", "definition": "Each method's own largest rise from one state to a later one, between the reactants and the products, among the states that it calculated. In r²SCAN+rVV10 it's from the adsorbed complex to saddle 2.", "eV": {"r²SCAN+rVV10": 1.36, "HSE06-D3(BJ)": 1.36, "rev-vdW-DF2": 1.33, "RPBE": 2.03}, "agreement": "The slab's 3 methods with dispersion span 0.03 eV, or 2% of r²SCAN+rVV10's value.", "zero_point_term_to_add_eV": {"r²SCAN+rVV10": -0.03}}, {"quantity": "adsorption energy", "definition": "The energy of the adsorbed complex less that of the reactants apart. It's negative where the gas binds, before it reacts. Only places near the reacting sites were searched.", "eV": {"r²SCAN+rVV10": -0.42, "HSE06-D3(BJ)": -0.5, "rev-vdW-DF2": -0.39, "RPBE": 0.19}, "agreement": "The slab's 3 methods with dispersion agree on the sign, and span 0.11 eV, or 26% of r²SCAN+rVV10's value. RPBE, without dispersion, has the opposite sign to r²SCAN+rVV10.", "zero_point_term_to_add_eV": {"r²SCAN+rVV10": 0.03}}, {"quantity": "reaction energy", "definition": "The energy of the products apart less that of the reactants apart. It's negative where the step releases energy. The surface after was relaxed from this path's end, and may not be in its lowest form.", "eV": {"r²SCAN+rVV10": -0.88, "HSE06-D3(BJ)": -0.88, "rev-vdW-DF2": -0.81, "RPBE": 0.09}, "agreement": "The slab's 3 methods with dispersion agree on the sign, and span 0.07 eV, or 8% of r²SCAN+rVV10's value. RPBE, without dispersion, has the opposite sign to r²SCAN+rVV10.", "zero_point_term_to_add_eV": {"r²SCAN+rVV10": -0.17}}, {"quantity": "reaction energy to the lowest product found", "definition": "The same equation's energy, to the lowest product of a separate search over sites and conformers, which a learned potential proposed and DFT relaxed. No path to that product was calculated. This case's series take this value. Its route or site, before it relaxed: at an OH bonded to two Al, with the proton of a neighbour, an OH bonded to two Al. In it O114 is bonded to Si155, Al110 and Al100; O128 is bonded to H135, Al109 and Al100; H135 is bonded to O128; Si155 is bonded to H156, O114, C158 and C162.", "eV": {"r²SCAN+rVV10": -1.08, "HSE06-D3(BJ)": -1.08, "rev-vdW-DF2": -1.02, "RPBE": -0.11}, "agreement": "The slab's 3 methods with dispersion agree on the sign, and span 0.06 eV, or 6% of r²SCAN+rVV10's value. RPBE, without dispersion, has the same sign as r²SCAN+rVV10."}, {"quantity": "reaction energy before anything leaves", "definition": "The energy of the path's end less that of the reactants apart.", "eV": {"r²SCAN+rVV10": -0.97, "HSE06-D3(BJ)": -0.99, "rev-vdW-DF2": -0.89, "RPBE": 0.12}, "agreement": "The slab's 3 methods with dispersion agree on the sign, and span 0.10 eV, or 10% of r²SCAN+rVV10's value. RPBE, without dispersion, has the opposite sign to r²SCAN+rVV10.", "zero_point_term_to_add_eV": {"r²SCAN+rVV10": -0.11}}, {"quantity": "desorption energy of what leaves", "definition": "The energy of the products apart less that of the path's end. It includes the surface's relaxation afterwards, and no barrier to it was searched for.", "eV": {"r²SCAN+rVV10": 0.09, "HSE06-D3(BJ)": 0.12, "rev-vdW-DF2": 0.09, "RPBE": -0.03}, "agreement": "The slab's 3 methods with dispersion agree on the sign, and span 0.03 eV.", "zero_point_term_to_add_eV": {"r²SCAN+rVV10": -0.06}}], "rate_constants": {"about": "log₁₀ of rates in s⁻¹ over one saddle at one site, by harmonic transition-state theory. Each takes its method's energies, and r²SCAN+rVV10's quantum vibrations of the atoms that the zero-point terms cover, with those under 50 cm⁻¹ raised to that. The spread is that of the methods with dispersion. It isn't the whole error, since tunnelling, other paths, anharmonic motion and the other atoms' entropy are left out. None is given where a barrier is too low for the theory, or from a molecule that the method binds by under 3kT. They haven't been checked against measurements, and aren't rates of growth or etching.", "tables": [{"of": "From the gas over saddle 2. It's for a free site and an ideal gas at 1 Torr, and holds while adsorbed molecules mostly desorb again. None is given where they would mostly fill the site.", "rates": [{"celsius": 100, "log10_per_second": {"r²SCAN+rVV10": -12.7, "HSE06-D3(BJ)": -11.5, "rev-vdW-DF2": -12.6, "RPBE": -27.5}, "spread_in_decades": 1.2}, {"celsius": 200, "log10_per_second": {"r²SCAN+rVV10": -9.9, "HSE06-D3(BJ)": -9.0, "rev-vdW-DF2": -9.9, "RPBE": -21.6}, "spread_in_decades": 0.9}, {"celsius": 300, "log10_per_second": {"r²SCAN+rVV10": -8.1, "HSE06-D3(BJ)": -7.4, "rev-vdW-DF2": -8.1, "RPBE": -17.8}, "spread_in_decades": 0.7}, {"celsius": 400, "log10_per_second": {"r²SCAN+rVV10": -6.9, "HSE06-D3(BJ)": -6.2, "rev-vdW-DF2": -6.8, "RPBE": -15.1}, "spread_in_decades": 0.7}]}, {"of": "From the adsorbed complex over saddle 2. The molecule can desorb instead, so this doesn't rank gases by how readily they react.", "rates": [{"celsius": 100, "log10_per_second": {"r²SCAN+rVV10": -6.8, "HSE06-D3(BJ)": -6.8, "rev-vdW-DF2": -6.4, "RPBE": null}, "spread_in_decades": 0.4}, {"celsius": 200, "log10_per_second": {"r²SCAN+rVV10": -3.1, "HSE06-D3(BJ)": -3.1, "rev-vdW-DF2": -2.7, "RPBE": null}, "spread_in_decades": 0.4}, {"celsius": 300, "log10_per_second": {"r²SCAN+rVV10": -0.7, "HSE06-D3(BJ)": -0.7, "rev-vdW-DF2": -0.4, "RPBE": null}, "spread_in_decades": 0.3}, {"celsius": 400, "log10_per_second": {"r²SCAN+rVV10": 1.0, "HSE06-D3(BJ)": 1.0, "rev-vdW-DF2": 1.3, "RPBE": null}, "spread_in_decades": 0.3}]}]}, "notes": ["The first search's path had its top at +0.94 eV from the reactants apart in r²SCAN+rVV10, and a saddle at which none of the step's bonds was clearly changing. So the search was repeated from another seed. That gave a path whose saddles and end reach +0.94 eV, and whose last energy, with any further reactions, is -0.88 eV. It was less sound or not clearly better, so this record gives the first. The first's last energy is -0.88 eV.", "HSE06-D3(BJ)'s exact exchange is on VASP's coarser grid (PRECFOCK = Fast). "], "states": {"about": "All of these are r²SCAN+rVV10's, unless a key names another method. An atom's number is its place in the cell, and a bonded neighbour is any atom within about 1.3 times the sum of the covalent radii, which at a saddle can be a mere contact. Energies count from the surface before the step, with any arriving gas far away. An imaginary wavenumber is from DFT's curvature along a direction that the optimiser's model gave, so its size is roughly a lower limit. Stiff vibrations are the harmonic ones above 1300 cm⁻¹, of the atoms around the reacting bonds alone. A slab's gap and edges are those of the whole thin slab at its k-points, surface states and underside included, so they aren't the material's own. Where a molecule has no bound empty level, its LUMO is a state of its box. The dipole is the whole cell's, and is positive where its positive end is on top. Bader's charges are from VASP's smooth valence density, in basins that critic2 found, and in tests lay up to 0.23 e from those of our DFT code (about 6% of Si's, and 10% of H's). ", "in_order": [{"state": "the surface before the step", "is": "a minimum", "lengths_Å": {"O124–H144": 0.96, "H151–O124": 2.08, "O128–H151": 0.97}, "stiff_vibrations_per_cm": [3583, 3870], "bonded_neighbours_Å": {"O124": "H144 0.96, Al110 1.82, Al103 1.93", "O128": "H151 0.97, Al109 1.82, Al100 1.92", "H144": "O124 0.96", "H151": "O128 0.97"}, "bader_charges_e": {"O124": -1.47, "O128": -1.53, "H144": 0.63, "H151": 0.68}, "gap_eV": {"r²SCAN+rVV10": 4.97, "HSE06-D3(BJ)": 5.65}, "band_edges_from_the_vacuum_eV": {"r²SCAN+rVV10": {"highest_filled": -5.57, "lowest_empty": -0.6}, "HSE06-D3(BJ)": {"highest_filled": -6.32, "lowest_empty": -0.67}}, "dipole_e_Å": 0.85}, {"state": "the arriving gas", "is": "a molecule of SiC₂H₈", "lengths_Å": {"Si155–H156": 1.49}, "bonded_neighbours_Å": {"Si155": "H156 1.49, H157 1.49, C162 1.87, C158 1.87", "H156": "Si155 1.49"}, "bader_charges_e": {"Si155": 2.69, "H156": -0.67}, "homo_lumo_gap_eV": {"r²SCAN+rVV10": 7.64, "HSE06-D3(BJ)": 7.96}}, {"state": "the adsorbed complex", "is": "a minimum off the path, the lowest that was found with the gas whole, which may lie at another site", "energy_eV": -0.42, "lengths_Å": {"Si155–H156": 1.49, "H156–H141": 2.05, "H156–H135": 2.06}, "bonded_neighbours_Å": {"H135": "O114 0.96", "H141": "O121 0.96", "Si155": "H157 1.49, H156 1.49, C158 1.86, C162 1.87", "H156": "Si155 1.49"}, "bader_charges_e": {"H135": 0.62, "H141": 0.64, "Si155": 2.7, "H156": -0.67, "sum over the atoms from the gas": 0.01}, "gap_eV": {"r²SCAN+rVV10": 4.98, "HSE06-D3(BJ)": 5.69}, "dipole_e_Å": 0.8}, {"state": "the path's start", "is": "a minimum", "energy_eV": 0.46, "lengths_Å": {"H144–H156": 3.59, "Si155–O128": 1.89, "O124–H144": 0.96, "Si155–H156": 1.58, "H151–O124": 2.15, "O128–H151": 1.0}}, {"state": "saddle 1", "is": "a saddle", "energy_eV": 0.9, "lengths_Å": {"H144–H156": 3.44, "Si155–O128": 1.78, "O124–H144": 0.97, "Si155–H156": 1.62, "H151–O124": 1.2, "O128–H151": 1.31}, "angles_deg": {"O124–H144–H156": 90, "Si155–H156–H144": 62, "H156–Si155–O128": 90, "H151–O128–Si155": 100}, "imaginary_wavenumber_per_cm": 853, "bonded_neighbours_Å": {"O124": "H144 0.97, H151 1.20, Al110 1.90, Al103 2.16", "O128": "Si155 1.78, Al109 1.92, Al100 2.12", "H144": "O124 0.97", "H151": "O124 1.20", "Si155": "H157 1.59, H156 1.62, O128 1.78, C162 1.90, C158 1.91", "H156": "Si155 1.62"}, "bader_charges_e": {"O124": -1.43, "O128": -1.58, "H144": 0.67, "H151": 0.65, "Si155": 2.84, "H156": -0.69}, "gap_eV": {"r²SCAN+rVV10": 4.23, "HSE06-D3(BJ)": 4.64}, "dipole_e_Å": 0.33}, {"state": "intermediate 1", "is": "a minimum", "energy_eV": 0.73, "lengths_Å": {"H144–H156": 3.6, "Si155–O128": 1.7, "O124–H144": 0.97, "Si155–H156": 1.64, "H151–O124": 1.03, "O128–H151": 2.27}}, {"state": "saddle 2", "is": "a saddle", "energy_eV": 0.94, "lengths_Å": {"H144–H156": 2.87, "Si155–O128": 1.72, "O124–H144": 0.97, "Si155–H156": 1.62, "H151–O124": 1.01, "O128–H151": 2.18}, "angles_deg": {"O124–H144–H156": 95, "Si155–H156–H144": 89, "H156–Si155–O128": 92, "H151–O128–Si155": 95}, "bonded_neighbours_Å": {"O124": "H144 0.97, H151 1.01, Al110 1.97, Al103 2.16", "O128": "Si155 1.72, Al109 1.83, Al100 1.98", "H144": "O124 0.97", "H151": "O124 1.01", "Si155": "H157 1.59, H156 1.62, O128 1.72, C162 1.91, C158 1.92", "H156": "Si155 1.62"}, "bader_charges_e": {"O124": -1.45, "O128": -1.65, "H144": 0.69, "H151": 0.72, "Si155": 2.86, "H156": -0.68}, "gap_eV": {"r²SCAN+rVV10": 3.85, "HSE06-D3(BJ)": 4.33}, "dipole_e_Å": 0.21}, {"state": "the path's end", "is": "a minimum", "energy_eV": -0.97, "lengths_Å": {"H144–H156": 0.75, "Si155–O128": 1.64, "O124–H144": 4.04, "Si155–H156": 5.49, "H151–O124": 0.97, "O128–H151": 2.28}, "bonded_neighbours_Å": {"O124": "H151 0.97, Al110 1.80, Al103 1.89", "O128": "Si155 1.64, Al109 1.85, Al100 2.04", "H144": "H156 0.75", "H151": "O124 0.97", "Si155": "H157 1.50, O128 1.64, C158 1.87, C162 1.88", "H156": "H144 0.75"}, "bader_charges_e": {"O124": -1.51, "O128": -1.65, "H144": 0.05, "H151": 0.67, "Si155": 2.87, "H156": -0.06}, "gap_eV": {"r²SCAN+rVV10": 5.15, "HSE06-D3(BJ)": 5.85}, "dipole_e_Å": 0.76}, {"state": "the surface after the step", "is": "a minimum", "lengths_Å": {"Si155–O128": 1.64, "H151–O124": 0.97, "O128–H151": 2.28}, "bonded_neighbours_Å": {"O124": "H151 0.97, Al110 1.80, Al103 1.89", "O128": "Si155 1.64, Al109 1.85, Al100 2.04", "H151": "O124 0.97", "Si155": "H157 1.50, O128 1.64, C158 1.87, C162 1.88"}, "bader_charges_e": {"O124": -1.51, "O128": -1.65, "H151": 0.67, "Si155": 2.87}, "gap_eV": {"r²SCAN+rVV10": 5.08, "HSE06-D3(BJ)": 5.77}, "band_edges_from_the_vacuum_eV": {"r²SCAN+rVV10": {"highest_filled": -5.7, "lowest_empty": -0.62}, "HSE06-D3(BJ)": {"highest_filled": -6.46, "lowest_empty": -0.69}}, "dipole_e_Å": 0.75}, {"state": "the leaving gas", "is": "a molecule of H₂", "lengths_Å": {"H144–H156": 0.74}, "stiff_vibrations_per_cm": [4387], "bonded_neighbours_Å": {"H144": "H156 0.74", "H156": "H144 0.74"}, "bader_charges_e": {"H144": 0.0, "H156": 0.0}, "homo_lumo_gap_eV": {"r²SCAN+rVV10": 10.86, "HSE06-D3(BJ)": 11.46}}]}, "structures": {"about": "Positions in Å of the reacting groups and the atoms that hold them, with the vacuum along +z. The slab is periodic in its plane, so two bonded atoms may be printed a cell apart. The minima and saddles are r²SCAN+rVV10's.", "the path's start": "Al100 1.74 5.21 11.33; Al103 5.40 8.30 11.39; Al109 3.60 3.08 11.69; Al110 2.68 7.79 11.73; O124 4.23 7.32 12.55; O128 3.31 4.63 12.80; H144 4.37 7.53 13.48; H151 4.13 5.18 12.64; Si155 3.23 4.58 14.68; H156 1.81 5.25 14.52; H157 4.62 3.87 14.60; C158 3.97 6.08 15.56; H159 3.32 6.97 15.55; H160 4.95 6.34 15.16; H161 4.13 5.81 16.61; C162 2.42 3.18 15.67; H163 1.63 2.70 15.08; H164 1.91 3.62 16.54; H165 3.12 2.41 16.02", "saddle 1": "Al100 1.73 5.20 11.36; Al103 5.43 8.28 11.31; Al109 3.60 3.17 11.72; Al110 2.63 7.79 11.69; O124 4.15 7.08 12.57; O128 3.28 4.76 12.75; H144 4.35 7.32 13.49; H151 3.91 5.91 12.59; Si155 3.25 4.67 14.52; H156 1.76 5.31 14.53; H157 4.71 4.06 14.55; C158 3.88 6.21 15.46; H159 3.28 7.12 15.32; H160 4.94 6.43 15.27; H161 3.82 5.97 16.52; C162 2.53 3.18 15.45; H163 1.56 2.87 15.07; H164 2.37 3.51 16.49; H165 3.21 2.32 15.50", "saddle 2": "Al100 1.77 5.17 11.45; Al103 5.45 8.34 11.29; Al109 3.56 3.14 11.74; Al110 2.62 7.77 11.67; O124 4.23 7.20 12.65; O128 3.13 4.59 12.77; H144 4.33 7.47 13.57; H151 4.55 6.24 12.61; Si155 3.12 4.56 14.49; H156 2.16 5.85 14.56; H157 4.08 3.28 14.55; C158 4.41 5.55 15.50; H159 4.34 6.65 15.42; H160 5.45 5.25 15.36; H161 4.17 5.33 16.55; C162 1.81 3.57 15.47; H163 1.47 2.69 14.90; H164 0.92 4.15 15.76; H165 2.28 3.19 16.38", "the path's end": "Al100 1.77 5.18 11.41; Al103 5.39 8.30 11.39; Al109 3.59 3.12 11.72; Al110 2.71 7.78 11.71; O124 4.24 7.38 12.57; O128 3.16 4.58 12.77; H144 1.65 9.37 14.95; H151 4.49 6.44 12.63; Si155 3.29 4.55 14.41; H156 1.30 9.53 15.59; H157 4.31 3.53 14.81; C158 3.84 6.14 15.22; H159 3.16 6.99 15.06; H160 4.82 6.47 14.88; H161 3.88 5.95 16.30; C162 1.73 4.02 15.32; H163 1.30 3.10 14.92; H164 0.95 4.79 15.35; H165 2.01 3.84 16.36"}, "notes_on_the_results": {"doubts": ["The path's start lies 0.89 eV above the adsorbed complex. No path up to it was converged, so a higher saddle may lie there. Or a much easier way may start from that complex.", "At saddle 2 none of the step's own bonds is clearly forming or breaking: each is either well beyond a bond's length or little changed by the unstable mode, in which H160 moves most. So it's either a very loose saddle or that of another motion on the way, such as a group's turning. Values that rest on it are this path's, and a better path may lie lower."]}, "run_times": ["search for the step's paths with the learned potential PET-MAD and D3(BJ), 2 runs (165 atoms): 10,089 to 13,180 s each on 16 vCPUs (AMD EPYC).", "first guesses at the step's saddles with the learned potential PET-MAD and D3(BJ), 2 runs (165 atoms): 689 to 719 s each on 16 vCPUs (AMD EPYC).", "searches for saddles and their ends with a learned potential, and not DFT, 6 runs (165 atoms): 37 to 247 s each on one shared H100.", "turning groups about their bonds, with no energies, 2 runs: 3 s each on 4 vCPUs (AMD EPYC, Intel Xeon).", "relaxations with a learned potential, and not DFT, 3 runs (163 to 165 atoms): 32 to 34 s each on one shared H100.", "checks of the proposed structures with the learned potential PET-MAD and D3(BJ), 3 runs (165 atoms): 36 to 146 s each on 8 vCPUs (AMD EPYC, Intel Xeon).", "r²SCAN+rVV10 relaxation in VASP, with the learned potential PET-MAD choosing the steps, 15 runs (154 to 165 atoms): 385 to 781 s each on 32 vCPUs (AMD EPYC, Intel Xeon).", "r²SCAN+rVV10 single point in VASP, after a rough start in RPBE, 25 runs (154 to 165 atoms): 231 to 553 s each on 32 vCPUs (AMD EPYC, Intel Xeon).", "r²SCAN+rVV10 relaxation of a molecule in VASP, with the learned potential PET-MAD choosing the steps, 3 runs (2 to 11 atoms): 45 to 569 s each on 8 vCPUs (AMD EPYC).", "r²SCAN+rVV10 single point of a molecule in VASP, after a rough start in RPBE, 3 runs (2 to 11 atoms): 67 to 172 s each on 8 vCPUs (AMD EPYC).", "r²SCAN+rVV10 search for saddles and their ends in VASP, with the learned potential PET-MAD choosing the steps, 6 runs (165 atoms): 3,994 to 16,298 s each on 32 vCPUs (AMD EPYC).", "search for the lowest product with the learned potential PET-MAD and D3(BJ) (165 atoms): 639 s on 16 vCPUs (AMD EPYC).", "relaxations with the learned potential PET-MAD and D3(BJ) (163 atoms): 260 s on 16 vCPUs (AMD EPYC).", "rev-vdW-DF2 single point in VASP, after a rough start in RPBE, 11 runs (154 to 165 atoms): 219 to 473 s each on 16 vCPUs (AMD EPYC, Intel Xeon).", "RPBE single point in VASP, after a rough start in RPBE, 11 runs (154 to 165 atoms): 199 to 474 s each on 16 vCPUs (AMD EPYC, Intel Xeon).", "HSE06-D3(BJ) single point in VASP, after a rough start in RPBE, 11 runs (154 to 165 atoms): 446 to 1,367 s each on 32 vCPUs (AMD EPYC, Intel Xeon).", "rev-vdW-DF2 single point of a molecule in VASP, after a rough start in RPBE, 3 runs (2 to 11 atoms): 28 to 77 s each on 8 vCPUs (AMD EPYC).", "RPBE single point of a molecule in VASP, after a rough start in RPBE, 3 runs (2 to 11 atoms): 17 to 31 s each on 8 vCPUs (AMD EPYC, Intel Xeon).", "HSE06-D3(BJ) single point of a molecule in VASP, after a rough start in RPBE, 3 runs (2 to 11 atoms): 22 to 41 s each on 8 vCPUs (AMD EPYC, Intel Xeon).", "r²SCAN+rVV10 force constants by finite differences in VASP, 10 runs (154 to 165 atoms): 8,892 to 14,471 s each on 32 vCPUs (AMD EPYC, Intel Xeon).", "r²SCAN+rVV10 force constants by finite differences in VASP, 3 runs (2 to 11 atoms): 203 to 2,578 s each on 8 vCPUs (AMD EPYC)."]}